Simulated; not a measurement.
{"formula": "Ag5Zn4Ga2", "space_group": "C2/m", "property": "optical response and colour of a metal", "method": {"name": "r²SCAN", "program": "dft", "known_error": "In our tests on 21 metals, its reflectance near 633 nm missed the measured one by 4 percentage points in the median, but by 19 to 28 in copper, TiN and AuAl₂, and in an earlier test by 38 in VN."}, "notes": ["The spectrum is that of independent particles, without local fields or spin–orbit coupling. The free electrons' damping isn't calculated, but taken as 0.1 eV. The transitions between bands are smeared by 0.1 eV, and their lifetimes, which would smooth peaks and dips, are left out.", "A reflectance is a flat surface's at normal incidence, and the colour is that of its mirror reflection in daylight. They and ε are means over polarisations. The film is free-standing and has that mean ε, and the sunlight is AM1.5G. The sphere is far smaller than the wavelength, and a value for a range is a mean over photon energy.", "r²SCAN puts the filled d bands of Ag too high, so any transitions from them begin too low, in a true metal by some tenths of an eV.", "The lowest plasmon is taken as the first energy at which ε₁ rises through zero with an ε₂ under 2, or under 5 if that zero is sharp. The strongest peak of energy loss can lie far higher. Over 8 eV ε₁ often grazes zero, so the plasmon can be many eV wide, and another zero could have counted. Its energy hasn't been tested against measurement."], "structure": {"cell": {"a": 9.033, "b": 4.044, "c": 9.868, "beta": 103.78}, "sites": [["Ag", "2a", 0, 0, 0], ["Ag", "4i", 0.2795, 0, 0.9015], ["Ag", "4i", 0.3647, 0, 0.5524], ["Zn", "4i", 0.178, 0, 0.2716], ["Zn", "4i", 0.445, 0, 0.18], ["Ga", "4i", 0.0895, 0, 0.6397]], "relaxed_in": "r²SCAN", "starting_structure": "a calculated one from the Alexandria database"}, "values": {"unscreened_plasma_energy_of_free_electrons_eV": 6.97, "least_unscreened_plasma_energy_over_polarisations_eV": 6.39, "polarisation_of_plasmon_and_onset": "in the direction in which the crystal conducts best", "lowest_plasmon_eV": 10.16, "interband_onset_eV": null, "reflectance_percent": {"450 nm": 73, "550 nm": 77, "633 nm": 79, "650 nm": 79}, "permittivity_at_633_nm": {"ε1": -24, "ε2": 20}, "interband_ε2": {"0.5 eV": 119, "0.75 eV": 72, "1 eV": 53, "1.25 eV": 39, "1.5 eV": 29, "2 eV": 18, "3 eV": 9.3, "5 eV": 3.1}, "plasmonic_quality_−ε1/ε2_at_633_nm": 1.2, "colour_CIELAB": {"L*": 90, "a*": 0, "b*": 3, "C*": 3}, "sunlight_absorbed_by_an_opaque_piece_percent": 20, "daylight_through_a_10_nm_film_percent": 19, "width_of_hyperbolic_range_eV": 0.0, "absorption_of_a_small_sphere_in_water_um2_per_um3": {"400 to 700 nm": 11, "700 to 1350 nm": 2.1}, "mean_interband_ε2_from_800_to_2500_nm": 56}, "ground_state": {"method": "r²SCAN", "program": "dft", "energy_above_hull_meV_per_atom": 57, "magnetic_order": "none"}, "notes_on_the_results": {"notes": ["The free electrons' plasma energy is 6.97 eV (7.3 along b, 7.2 along c and 6.4 perpendicular to the bc plane). The plasmon is given for light polarised in the direction in which the crystal conducts best. With the transitions between bands, the lowest plasmon lies at 10.16 eV, where that polarisation's ε₁ rises through zero and ε₂, with the free electrons' part, is 1.5.", "For light polarised in the direction in which the crystal conducts best, the ε₂ of the transitions between bands is already over 1 at 0.3 eV, the lowest energy that is looked at, so no onset is given. A clear window, in which it stays under 1 just above the plasmon, is looked for only where the plasmon lies under 5 eV.", "At 633 nm, depending on the polarisation, the reflectance runs from 77 to 81%, a contrast of 4 points.", "The absorption of a small sphere of it in water has no strong, clear peak between 0.5 and 5 eV, but rises to 168 μm² per μm³ by 5 eV. The sphere's plasmon needs ε₁ near −3.5 and a small ε₂."]}, "run_times": {"this_property": ["r²SCAN single point with independent-particle optics (11 atoms, 384 k-points, 192-point k-mesh for the optics, 139 bands, k·p interpolation between the k-points): 59 s on 16 vCPUs (Intel Xeon)."]}}